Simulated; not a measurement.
{"material": "amorphous SiO₂/largely crystalline HfO₂ with an oxide layer of 75% P and 25% Ge", "family": "dipole layers between amorphous silica and largely crystalline hafnia", "design": {"dopant": "P", "codopant": "Ge", "share": 25}, "added_cations_1e14_per_cm2": {"Ge": 1.81, "P": 5.44}, "method": "Learned potentials made this structure. NEP89 quenched the two films, and PET-MAD relaxed them, and then, with every mass set to 25 u, melted the middle of the stack at 5000 K, held it at 3200 K for 4.5 ps, cooled it to 1400 K in 9 ps and then to 100 K, and relaxed it. r²SCAN at 500 eV (PAW, Γ point, dipole correction) then relaxed it for up to 12 steps, towards 0.12 eV/Å. Atoms tagged 0 stayed where the potentials put them, and those tagged 2 moved as one body. The undoped stacks' and crystalline oxides' values were calculated beforehand in the DFT code, with the same PAW files. A threshold shift is the vacuum step of a blank, which is the same stack with a layer of HfO₂, less this stack's. In trials with P alone, no chain of bonds joined the silica to the hafnia in 3 of 16 cells. The shift of such a cell is that of two separate faces with the oxide between them, and not of a bonded gate stack.", "check_against_measurements": "This method missed its check: for six elements, differences between mean shifts were 0.32 V off, where 0.25 was allowed and predicting no change gives 0.44. That supports a large change's direction, and not its size. The other quantities are unchecked. No measured shift was compared for Ge. No measured shift was compared for P.", "limits": "There is no silicon channel, gate metal or fixed charge, and the layer was put at the interface by hand. The potentials have no explicit long-range electrostatics. PET-MAD's energies favour large dipoles more than r²SCAN's do, so it probably exaggerates differences between layers. The slab's free faces can set its gap. The melt's height is fixed by an assumed volume for each oxide, which the added thickness mostly repeats.", "note": "This is one small glass. Its step scatters from glass to glass by 0.6 to 1.2 V, depending on the layer, so only the mean of many is a prediction. A state's shares are as the DFT code divides it among the atoms, and another division would give other shares.", "zero_of_the_shifts": "The blank only adds HfO₂ to HfO₂, which should shift nothing, yet its vacuum step lies 0.26 ± 0.05 V from that of the stack with no layer, for an unknown cause. So the zero of these shifts is unsure by about that much, and those from the blank were mostly more negative than the measured ones. This layer's mean shift is negative from the blank and positive from the stack with no layer, so the calculation doesn't show which way it moves a threshold.", "threshold_shift_of_all_cells_V": {"mean": -0.185, "standard_error": 0.107, "cells": 119, "mean_from_the_stack_with_no_layer": 0.08}, "r2SCAN": {"vacuum_step_hafnia_less_silica_eV": -2.735, "slab_gap_eV": 3.065, "highest_filled_state_shares": {"Si": 0.0, "O": 0.93, "Hf": 0.02, "P": 0.05, "Ge": 0.0}, "lowest_empty_state_shares": {"Si": 0.0, "O": 0.38, "Hf": 0.62, "P": 0.0, "Ge": 0.0}, "threshold_shift_V": 1.342, "largest_force_left_eV_per_angstrom": 0.087, "dopants": {"Ge": {"effective_coordination_number": 4.85, "oxygen_bond_angstrom": 1.82, "share_of_its_oxygens_on_Si": 0.4, "share_of_its_oxygens_on_Hf": 0.4}, "P": {"effective_coordination_number": 3.84, "oxygen_bond_angstrom": 1.535, "share_of_its_oxygens_on_Si": 0.18, "share_of_its_oxygens_on_Hf": 0.5}}, "Si_O_Si_bridges": 44, "oxygens_on_one_Si": 8, "O_O_bonds": 0}, "structure_from_the_learned_potentials": {"cell_angstrom": [10.5, 10.5, 30.0], "elements": "Si O O O O O O O O O Si Si O Si O O O O O Si O O Si Si Si O O Si O O O O O Si Si Si Si O O O Si O Si O O Si O Si O O O O O O O Si Si O O Si O Si Si O O Si O O O O O Si Hf Hf O Hf Hf O O O Hf O Hf O O O O O O O O O O O Hf Hf O O O O O O O O O O O Hf O O O Hf O Hf Hf O Hf O O Hf O Hf Hf O O Hf O O Hf O O Hf Hf O Hf O O O Hf O Hf O O Hf O O O P O O O O P O O O P O P O O O O O P P O Ge O O Ge", "tags": "010010000000111110100001100110100011110101010110101010110010011000011110111212122212222222211122112221121221121212111212122211122111212111121221111111111111111111111111111", "positions_angstrom": [[1.001, 0.464, 6.257], [0.948, 9.091, 9.633], [0.733, 9.462, 5.631], [10.414, 1.648, 5.916], [2.246, 0.303, 11.563], [9.079, 9.995, 8.595], [3.467, 5.588, 7.47], [7.79, 6.24, 5.269], [2.524, 7.428, 5.644], [0.857, 7.606, 7.582], [3.625, 1.691, 6.721], [9.263, 5.832, 5.852], [8.584, 9.625, 13.402], [3.764, 10.333, 11.809], [6.303, 2.895, 12.198], [8.628, 4.022, 12.03], [8.727, 6.63, 11.602], [1.061, 4.887, 7.819], [7.687, 1.923, 16.744], [0.24, 6.236, 8.212], [2.949, 3.075, 7.208], [9.174, 3.035, 7.949], [0.988, 7.881, 5.98], [8.01, 5.28, 11.19], [2.407, 3.956, 11.303], [4.939, 6.402, 5.321], [7.831, 2.153, 5.891], [0.946, 1.225, 11.551], [0.227, 6.566, 9.805], [4.55, 7.909, 7.401], [4.944, 2.004, 10.048], [6.599, 3.22, 7.949], [0.977, 0.293, 7.863], [2.572, 4.368, 8.082], [7.808, 2.672, 11.744], [0.081, 10.322, 9.095], [2.725, 6.684, 12.425], [7.562, 9.288, 10.496], [10.41, 6.859, 5.26], [6.424, 5.435, 11.446], [3.802, 6.824, 6.436], [7.88, 2.319, 10.167], [9.294, 2.764, 6.325], [8.121, 4.833, 9.613], [5.089, 1.95, 6.053], [5.702, 6.876, 11.34], [2.648, 4.188, 9.7], [7.906, 3.385, 8.926], [1.295, 2.798, 11.588], [3.947, 0.714, 7.954], [4.578, 1.048, 12.467], [9.305, 6.053, 7.476], [0.031, 0.964, 10.258], [6.349, 5.993, 7.431], [2.006, 5.252, 12.189], [4.911, 2.39, 11.634], [7.565, 9.588, 8.925], [6.233, 4.165, 5.494], [9.941, 8.698, 11.56], [6.339, 5.727, 5.825], [6.504, 0.295, 8.699], [4.971, 0.592, 9.225], [0.549, 7.936, 10.671], [2.498, 0.951, 5.809], [7.126, 8.416, 7.906], [6.422, 2.822, 6.362], [9.533, 4.225, 5.6], [4.181, 8.782, 15.452], [5.672, 7.233, 9.736], [3.818, 3.508, 11.909], [4.424, 9.991, 10.347], [5.906, 7.376, 8.136], [1.8, 2.582, 20.611], [8.734, 2.826, 20.67], [10.351, 1.608, 20.332], [8.761, 6.978, 24.312], [5.313, 7.799, 20.669], [1.757, 8.232, 22.727], [3.568, 1.441, 20.922], [1.76, 0.258, 22.922], [3.51, 9.644, 23.211], [5.26, 8.232, 22.729], [6.862, 5.104, 19.125], [0.013, 5.828, 24.735], [3.51, 3.021, 24.682], [8.76, 5.506, 22.926], [0.01, 8.268, 24.684], [5.258, 2.982, 22.726], [7.006, 3.02, 24.682], [7.009, 8.271, 24.687], [3.511, 0.581, 24.736], [5.0, 5.543, 15.152], [3.488, 4.026, 21.064], [3.79, 9.327, 20.558], [3.51, 4.393, 23.211], [0.01, 9.643, 23.214], [6.232, 4.396, 17.118], [6.94, 4.127, 21.07], [0.011, 3.02, 24.68], [7.009, 0.581, 24.74], [1.76, 2.983, 22.726], [6.908, 9.193, 21.099], [8.758, 4.162, 19.149], [3.511, 5.83, 24.738], [1.848, 6.35, 19.16], [8.759, 8.232, 22.729], [5.262, 0.257, 22.922], [0.132, 10.429, 19.149], [3.793, 5.162, 17.378], [5.259, 5.507, 22.923], [0.076, 4.066, 21.104], [7.01, 9.643, 23.216], [5.034, 1.112, 18.933], [1.762, 6.978, 24.309], [5.404, 2.422, 20.708], [9.032, 7.39, 15.954], [7.843, 8.352, 17.245], [8.759, 0.256, 22.927], [1.393, 8.972, 18.988], [5.261, 1.728, 24.31], [5.228, 6.372, 19.199], [8.76, 1.729, 24.311], [5.26, 6.978, 24.312], [7.008, 5.832, 24.736], [8.034, 10.025, 16.196], [5.726, 2.261, 17.333], [1.97, 0.969, 19.147], [0.011, 0.581, 24.736], [1.761, 1.73, 24.309], [7.29, 6.768, 20.368], [10.435, 9.428, 21.052], [1.66, 7.826, 20.526], [7.009, 4.394, 23.211], [3.508, 6.846, 20.948], [0.011, 4.394, 23.21], [4.483, 3.151, 16.105], [7.212, 1.6, 20.491], [7.899, 6.315, 17.71], [8.672, 8.173, 20.668], [1.763, 5.508, 22.919], [0.183, 5.161, 19.277], [3.506, 8.272, 24.681], [8.759, 2.982, 22.727], [3.498, 5.255, 19.394], [10.286, 5.735, 17.391], [3.843, 9.197, 12.982], [8.284, 1.439, 12.668], [4.839, 4.705, 16.336], [2.761, 7.272, 13.987], [3.641, 9.656, 17.813], [9.306, 1.118, 14.907], [6.52, 7.921, 12.306], [4.708, 9.587, 16.72], [8.67, 4.841, 15.621], [0.109, 0.749, 12.906], [8.874, 9.073, 18.812], [9.197, 0.499, 13.449], [5.856, 8.686, 17.241], [8.715, 0.865, 16.376], [10.28, 6.822, 20.482], [1.918, 9.63, 14.652], [9.863, 0.81, 17.368], [5.32, 3.598, 19.112], [5.209, 0.46, 16.317], [9.02, 5.921, 16.529], [3.05, 8.789, 14.292], [1.844, 7.728, 11.592], [8.216, 8.35, 11.843], [1.765, 3.844, 19.094], [4.203, 6.664, 11.843], [3.567, 0.211, 19.424]]}, "structure_after_r2SCAN": {"cell_angstrom": [10.5, 10.5, 30.0], "elements": "Si O O O O O O O O O Si Si O Si O O O O O Si O O Si Si Si O O Si O O O O O Si Si Si Si O O O Si O Si O O Si O Si O O O O O O O Si Si O O Si O Si Si O O Si O O O O O Si Hf Hf O Hf Hf O O O Hf O Hf O O O O O O O O O O O Hf Hf O O O O O O O O O O O Hf O O O Hf O Hf Hf O Hf O O Hf O Hf Hf O O Hf O O Hf O O Hf Hf O Hf O O O Hf O Hf O O Hf O O O P O O O O P O O O P O P O O O O O P P O Ge O O Ge", "tags": "010010000000111110100001100110100011110101010110101010110010011000011110111212122212222222211122112221121221121212111212122211122111212111121221111111111111111111111111111", "positions_angstrom": [[1.001, 0.464, 6.257], [0.958, 9.058, 9.593], [0.733, 9.462, 5.631], [10.414, 1.648, 5.916], [2.245, 0.145, 11.541], [9.079, 9.995, 8.595], [3.467, 5.588, 7.47], [7.79, 6.24, 5.269], [2.524, 7.428, 5.644], [0.857, 7.606, 7.582], [3.625, 1.691, 6.721], [9.263, 5.832, 5.852], [8.493, 9.467, 13.272], [3.764, 10.174, 11.766], [6.295, 2.727, 12.291], [8.596, 3.935, 12.05], [8.698, 6.542, 11.698], [1.061, 4.887, 7.819], [7.509, 1.234, 16.646], [0.24, 6.236, 8.212], [2.949, 3.075, 7.208], [9.174, 3.035, 7.949], [0.988, 7.881, 5.98], [8.003, 5.203, 11.212], [2.402, 3.782, 11.262], [4.939, 6.402, 5.321], [7.831, 2.153, 5.891], [0.953, 1.07, 11.547], [0.154, 6.532, 9.791], [4.55, 7.909, 7.401], [4.941, 1.919, 10.1], [6.599, 3.22, 7.949], [0.977, 0.293, 7.863], [2.572, 4.368, 8.082], [7.78, 2.593, 11.737], [0.082, 10.288, 9.076], [2.652, 6.498, 12.249], [7.52, 9.244, 10.486], [10.41, 6.859, 5.26], [6.403, 5.316, 11.408], [3.802, 6.824, 6.436], [7.827, 2.306, 10.152], [9.294, 2.764, 6.325], [8.165, 4.815, 9.63], [5.089, 1.95, 6.053], [5.665, 6.75, 11.296], [2.666, 4.069, 9.679], [7.906, 3.385, 8.926], [1.302, 2.634, 11.592], [3.947, 0.714, 7.954], [4.564, 0.87, 12.48], [9.305, 6.053, 7.476], [0.007, 0.884, 10.273], [6.349, 5.993, 7.431], [1.909, 5.094, 12.055], [4.9, 2.247, 11.695], [7.565, 9.588, 8.925], [6.233, 4.165, 5.494], [9.896, 8.626, 11.473], [6.339, 5.727, 5.825], [6.504, 0.295, 8.699], [4.966, 0.549, 9.217], [0.525, 7.901, 10.607], [2.498, 0.951, 5.809], [7.126, 8.416, 7.906], [6.422, 2.822, 6.362], [9.533, 4.225, 5.6], [4.216, 8.089, 15.197], [5.662, 7.169, 9.72], [3.787, 3.355, 11.94], [4.426, 9.898, 10.296], [5.906, 7.376, 8.136], [1.633, 1.732, 20.171], [8.561, 1.966, 20.204], [10.202, 0.725, 19.994], [8.599, 6.065, 23.856], [5.15, 6.957, 20.199], [1.595, 7.319, 22.271], [3.409, 0.605, 20.554], [1.598, -0.656, 22.466], [3.348, 8.731, 22.755], [5.097, 7.319, 22.273], [6.716, 4.318, 18.62], [-0.149, 4.915, 24.279], [3.348, 2.108, 24.226], [8.598, 4.592, 22.47], [-0.152, 7.355, 24.228], [5.096, 2.069, 22.27], [6.844, 2.107, 24.226], [6.847, 7.358, 24.231], [3.349, -0.332, 24.28], [4.712, 4.787, 14.661], [3.334, 3.172, 20.603], [3.648, 8.508, 20.232], [3.348, 3.48, 22.755], [-0.152, 8.73, 22.758], [6.008, 3.69, 16.632], [6.779, 3.265, 20.613], [-0.152, 2.107, 24.224], [6.847, -0.332, 24.284], [1.598, 2.07, 22.27], [6.758, 8.317, 20.642], [8.585, 3.32, 18.689], [3.348, 4.917, 24.282], [1.666, 5.477, 18.705], [8.597, 7.319, 22.273], [5.1, -0.656, 22.466], [0.021, 9.576, 18.791], [3.561, 4.347, 16.907], [5.097, 4.594, 22.467], [-0.084, 3.199, 20.64], [6.847, 8.73, 22.76], [4.822, 0.385, 18.536], [1.599, 6.064, 23.853], [5.243, 1.62, 20.252], [8.963, 6.569, 15.459], [7.853, 7.622, 16.74], [8.597, -0.657, 22.471], [1.297, 8.124, 18.583], [5.098, 0.815, 23.854], [5.061, 5.549, 18.723], [8.598, 0.816, 23.855], [5.097, 6.065, 23.856], [6.846, 4.918, 24.28], [8.044, 9.405, 15.891], [5.499, 1.547, 16.927], [1.83, 0.117, 18.757], [-0.152, -0.332, 24.28], [1.599, 0.817, 23.853], [7.119, 5.905, 19.922], [10.288, 8.515, 20.623], [1.474, 6.928, 20.078], [6.846, 3.481, 22.755], [3.348, 5.993, 20.465], [-0.151, 3.481, 22.754], [4.302, 2.378, 15.617], [7.038, 0.754, 20.042], [7.784, 5.563, 17.248], [8.514, 7.285, 20.21], [1.6, 4.595, 22.463], [0.02, 4.276, 18.782], [3.344, 7.358, 24.225], [8.597, 2.069, 22.271], [3.336, 4.416, 18.921], [10.133, 4.858, 16.899], [3.799, 8.973, 12.889], [8.354, 1.304, 12.53], [4.606, 3.938, 15.84], [2.579, 7.022, 13.81], [3.638, 8.821, 17.547], [9.194, 0.809, 14.823], [6.46, 7.805, 12.259], [4.719, 8.839, 16.47], [8.444, 4.032, 15.171], [0.127, 0.529, 12.899], [8.812, 8.218, 18.37], [9.173, 0.31, 13.32], [5.885, 7.96, 16.981], [8.602, 0.286, 16.194], [10.087, 5.929, 19.994], [2.04, 9.373, 14.739], [9.732, 0.196, 17.193], [5.157, 2.832, 18.654], [5.177, -0.288, 16.026], [8.87, 5.107, 16.049], [3.026, 8.469, 14.165], [1.851, 7.621, 11.454], [8.164, 8.255, 11.791], [1.6, 2.968, 18.63], [4.155, 6.476, 11.744], [3.43, -0.61, 19.09]]}, "run_times": ["melt and quench of 2 cells with the learned potential PET-MAD, 64 runs (171 atoms): 2,592 to 8,457 s each on 4 vCPUs (AMD EPYC, Intel Xeon).", "r²SCAN relaxation, 127 runs (171 atoms): 116 to 1,870 s each on 16 vCPUs (AMD EPYC, Intel Xeon).", "HSE06 single point, 4 runs (171 atoms): 499 to 594 s each on 16 vCPUs (AMD EPYC)."]}